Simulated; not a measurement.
{"what": "Modifying a surface, as before an etch: added HF, on bare tetragonal SrTiO₃(001), TiO₂-ended", "coverage": "12 HF molecules in the cell, which is 9.9 per nm², or 3 for each (1×1) cell of the unreconstructed face (a tetragonal cell, with twice the cubic one's area)", "series": "The coverage changes, through 1, 3, 6, 9, 12 and 18 in the cell.", "method": "Plane-wave PAW DFT in our DFT code, with a smooth cutoff centred on 570 eV, a Γ-centred 2×2 mesh, a dipole correction, and Gaussian smearing of 0.02 eV, extrapolated to zero. Slabs and gases were relaxed in r²SCAN+rVV10. RPBE, rev-vdW-DF2 and HSE06 are single points on the r²SCAN+rVV10 structures and lattice, and of those only rev-vdW-DF2 has dispersion. The cell keeps the untreated lattice, so a modified layer can be strained. Energies have no zero-point, thermal or spin–orbit terms, and none is a barrier. Each slab's energy had a search for lower electronic states, spin-polarised ones included (a lighter one in HSE06). Each gas is the lowest of a few shapes, in each functional's own lowest spin, which needn't be the measured ground state.", "starting_surface": "Sr₁₆Ti₂₄O₆₄, over 121.1 Å². The slab was cut from the bulk crystal, with 5 planes, of which the lowest 2 are held. Its back is bare and relaxed. This slab is the plain cut of the crystal's low-temperature form, and leaves out any reconstruction of the real face.", "search": "Basin hopping with short anneals, on the learned potentials PET-MAD-XS and PET-MAD-S (1.6), which have no spin, tried 18,954 structures, with the added atoms on the surface, in its bonds and beneath it. From the lowest, 400 more were tried on another learned potential. The lowest structures at a neighbouring coverage (after a further search) and with other added elements were also tried here, first on a learned potential. The structure shown was missed by this coverage's own search, and found by a further search from a neighbouring coverage's lowest. The surface's own atoms could move, but none was added or lost. A structure didn't count if a molecule had come off (but for a hydride that hydrogen bonds hold), if two like added atoms had bonded, if one lay among the held atoms, or if it stood over 6 Å above the starting top. DFT calculated 24 of them and relaxed 17, with PET-MAD-S choosing the optimiser's steps. The lowest in this cell needn't be the real surface's form, nor one that it can reach.", "known_errors": "This surface's values haven't been checked against measurements. On elemental metals, r²SCAN+rVV10 overbound 14 measured adatoms by a mean 12% of their bonds (0.41 eV), and RPBE erred by 5%. Against nine measured enthalpies of reactions among main-group gases, the bare electronic energies were off by a mean 2% (0.16 eV) in r²SCAN+rVV10, 8% in RPBE, 5% in rev-vdW-DF2 and 2% in HSE06. Against four of tungsten's fluorides, which also lack spin–orbit coupling, r²SCAN+rVV10 overbound by a mean 7% (0.9 eV). Removal energies haven't been checked against measurements, and aren't etch rates. They can jump by several eV between coverages, with how well the hole heals. Of about 1,600 whose remaining atoms another calculation also reached, a fifth were over 10% lower with the rest in its lowest known form. RPBE's removal energies can be far below the others'. In one test each on Si, TiN and HfO₂, relaxing the slabs in RPBE at its own volume raised them by 1, 5 and 19% (up to 0.65 eV), which closed under a fifth of that difference. A second search, twice as hard and from another seed, ended over 0.05 eV a cell above or below the first in 3 of 78 plain overlayers, and in 33 of 76 rebuilt layers. Those 33 differed by a median 3% of the mean reaction energy (0.04 eV), and four by over 10%. On the same structures and one k-point, VASP differed from our DFT code by a mean 0.7% in both 173 reaction energies (0.01 eV) and 100 removal energies (0.03 eV). Lower structures can still have been missed. A rebuilt layer's shift of levels depends on the structure that its search ended in, which all the methods share. In 76 such layers a second search moved it by a mean 22% (0.24 eV) in r²SCAN+rVV10, and by up to 2 eV, with a change of sign. It moved 78 plain overlayers' shifts by a mean 4%, and seven of those by 0.05 to 0.5 eV.", "lowest_structure_in_r²SCAN+rVV10": "Back bonds broken in the cell: 20. Added atoms that lie beneath a neighbour, other than H on N, O or a halogen: 0. Still whole: 0 of the 12 HF. New bonds among the surface's own atoms: 1 Ti–O. Formed, and still on the surface: 3 H₂O (1 bonded to an atom of the surface) and 2 H₃O⁺.", "reaction_energies_eV (negative is downhill)": [{"reaction": "HF(g) → HF(surface, split or whole)", "mean_from_the_starting_surface": {"r²SCAN+rVV10": -1.7, "RPBE": -1.16, "rev-vdW-DF2": -1.51, "HSE06": -1.48}, "methods_on_its_sign": "they agree", "mean_from_9_to_12_in_the_cell": {"r²SCAN+rVV10": -1.22, "RPBE": -0.73, "rev-vdW-DF2": -1.1, "HSE06": -1.0}}], "taking_off_an_atom": {"about": "The energy to take one atom of the surface into the gas, alone or with ligands from within 5 Å. PET-MAD-S ranked up to 12 unlike atoms that have enough within that reach, mostly with only their own and the nearest others, and DFT relaxed what the easiest of those left behind. That had no further search, so each value is an upper bound on its reaction's energy in this cell. A lone atom was taken from a modified site. Bonds and moves are net changes, since a like atom can drop into the hole. Only these products were tried.", "from_this_surface": [{"leaves_as": "SrF₂(g)", "its_unpaired_electrons_in_r²SCAN+rVV10": 0, "energy_eV": {"r²SCAN+rVV10": 5.88, "RPBE": 3.19, "rev-vdW-DF2": 5.12, "HSE06": 4.77}, "methods_on_the_sign": "they agree", "bonds_cut": {"Sr–O": 8, "Sr–F": 1, "Ti–F": 2}, "net_bonds_gained_by_the_rest": {"Sr–F": -1}, "its_ligands": "It had 1 of its 2 ligands, but by the net change it left 1 of those behind, and took 2 from other atoms.", "atoms_tried": 7, "largest_move_of_the_rest_Å": 1.44}, {"leaves_as": "TiF₄(g)", "its_unpaired_electrons_in_r²SCAN+rVV10": 0, "energy_eV": {"r²SCAN+rVV10": 4.63, "RPBE": 1.68, "rev-vdW-DF2": 3.82, "HSE06": 3.29}, "methods_on_the_sign": "they agree", "bonds_cut": {"Ti–O": 3, "Sr–F": 4, "Ti–F": 3}, "net_bonds_gained_by_the_rest": {"Ti–O": 1}, "its_ligands": "It had 3 of its 4 ligands, and took 1 from other atoms.", "atoms_tried": 7, "largest_move_of_the_rest_Å": 2.86}, {"leaves_as": "H₂O(g)", "its_unpaired_electrons_in_r²SCAN+rVV10": 0, "energy_eV": {"r²SCAN+rVV10": 0.79, "RPBE": 0.37, "rev-vdW-DF2": 0.73, "HSE06": 0.59}, "methods_on_the_sign": "they agree", "its_ligands": "It had 2 of its 2 ligands already.", "atoms_tried": 12, "largest_move_of_the_rest_Å": 0.84}]}, "the_modified_layer": {"about": "All in r²SCAN+rVV10, as means over each group. For the surface's own atoms, two numbers are the values before and after the modification. Bonds are judged by distance. A back bond joins two of the starting surface's atoms, other than H and terminal groups, and counts as broken once it's 25% longer or another atom has gone into it. ICOHP (more negative for a stronger covalent bond, and not a bond energy) and the bond order ICOBI come from our DFT code's own, still provisional projection, and compare only between bonds of the same elements. Bader's charges are left out where their basins are in doubt. Löwdin's depend on the projection, and show only trends. An H on an anion can lie near enough to Sr to count as bonded to it, here and in the removals, which is only a contact.", "added_atoms": [{"atoms": "7 F, bonded to 1 Ti", "height_over_those_Å": 1.82, "Bader_charge_e": -0.72, "Löwdin_charge_e": -0.49, "F–Ti": {"length_Å": 1.88, "range_Å": [1.82, 1.91], "ICOHP_eV": -4.5, "ICOBI": 0.59}}, {"atoms": "5 F, bonded to 2 Sr and 2 Ti", "height_over_those_Å": 0.81, "Bader_charge_e": -0.81, "Löwdin_charge_e": -0.61, "F–Sr": {"length_Å": 2.639, "range_Å": [2.57, 2.77], "ICOHP_eV": -0.54, "ICOBI": 0.05}, "F–Ti": {"length_Å": 2.123, "range_Å": [2.06, 2.19], "ICOHP_eV": -2.27, "ICOBI": 0.24}}, {"atoms": "12 H, bonded to 1 O", "height_over_those_Å": -0.2, "Bader_charge_e": 0.66, "Löwdin_charge_e": 0.42, "H–O": {"length_Å": 0.997, "range_Å": [0.96, 1.04], "ICOHP_eV": -8.82, "ICOBI": 0.69}}], "lowest_and_highest_added_atom_over_the_starting_top_Å": [-0.28, 2.7], "mean_distance_to_the_nearest_like_added_atom_Å": {"H": 1.62, "F": 2.71}, "the_surface's_atoms": [{"atoms": "3 lifted O, bonded to 2 H of the added atoms", "rise_Å": 2.63, "Bader_charge_e": [-1.25, -1.23], "change_of_Löwdin_charge_e": 0.18, "back_bonds_an_atom": {"before": 4.0, "kept": 0.3, "broken": 3.7}, "kept_back_bonds": {"to": "Ti", "length_Å": [1.863, 2.006], "ICOHP_eV": [-5.66, -3.7], "ICOBI": [0.953, 0.49]}}, {"atoms": "2 lifted O, bonded to 3 H of the added atoms", "rise_Å": 3.68, "Bader_charge_e": [-1.26, -1.24], "change_of_Löwdin_charge_e": 0.33, "back_bonds_an_atom": {"before": 4.0, "kept": 0.0, "broken": 4.0}}, {"atoms": "6 Sr, bonded to 1 F of the added atoms", "rise_Å": -0.14, "Bader_charge_e": [1.62, 1.63], "change_of_Löwdin_charge_e": 0.0, "back_bonds_an_atom": {"before": 8.0, "kept": 7.2, "broken": 0.8, "new": {"O": 1.3}}, "kept_back_bonds": {"to": "O", "length_Å": [2.695, 2.709], "ICOHP_eV": [-0.58, -0.54], "ICOBI": [0.065, 0.059]}}, {"atoms": "2 Sr, bonded to 2 F of the added atoms", "rise_Å": -0.14, "Bader_charge_e": [1.62, 1.64], "change_of_Löwdin_charge_e": 0.0, "back_bonds_an_atom": {"before": 8.0, "kept": 5.5, "broken": 2.5, "new": {"O": 0.5}}, "kept_back_bonds": {"to": "O", "length_Å": [2.699, 2.687], "ICOHP_eV": [-0.57, -0.57], "ICOBI": [0.063, 0.061]}}, {"atoms": "1 Ti, bonded to 1 F of the added atoms", "rise_Å": 0.04, "Bader_charge_e": [2.29, 2.35], "change_of_Löwdin_charge_e": 0.04, "back_bonds_an_atom": {"before": 5.0, "kept": 5.0}, "kept_back_bonds": {"to": "O", "length_Å": [1.929, 1.922], "ICOHP_eV": [-4.84, -4.88], "ICOBI": [0.776, 0.733]}}, {"atoms": "5 Ti, bonded to 2 F of the added atoms", "rise_Å": 0.11, "Bader_charge_e": [2.29, 2.38], "change_of_Löwdin_charge_e": 0.08, "back_bonds_an_atom": {"before": 5.0, "kept": 4.0, "broken": 1.0}, "kept_back_bonds": {"to": "O", "length_Å": [1.92, 1.918], "ICOHP_eV": [-4.94, -4.91], "ICOBI": [0.798, 0.754]}}, {"atoms": "2 Ti, bonded to 3 F of the added atoms", "rise_Å": 0.11, "Bader_charge_e": [2.29, 2.37], "change_of_Löwdin_charge_e": 0.09, "back_bonds_an_atom": {"before": 5.0, "kept": 3.0, "broken": 2.0}, "kept_back_bonds": {"to": "O", "length_Å": [1.916, 1.862], "ICOHP_eV": [-4.95, -5.62], "ICOBI": [0.796, 0.893]}}], "broken_back_bonds_in_the_cell": 20, "held_by_hydrogen_bonds_alone": {"H₂O": 2, "H₃O⁺": 2}}, "levels_eV": {"about": "The edges are the highest filled and lowest empty levels on the mesh, from the vacuum over the top face. The whole slab's are often states of its untreated back, so the upper half's take only levels with a third or more of their weight above about the starting slab's middle, and can jump by 1 eV or more as a level crosses that share. They are a thin slab's, which may be surface states, and aren't the bulk's ionisation energy or electron affinity.", "edges": {"r²SCAN+rVV10": {"before": {"whole_slab": [-5.5, -3.78], "upper_half": [-5.5, -3.78]}, "after": {"whole_slab": [-6.41, -4.93], "upper_half": [-7.33, -4.93]}}, "HSE06": {"before": {"whole_slab": [-6.16, -3.3], "upper_half": [-6.16, -3.3]}, "after": {"whole_slab": [-7.2, -4.57], "upper_half": [-8.08, -4.57]}}}, "rise_of_the_vacuum_level_over_the_held_atoms'_potential": {"r²SCAN+rVV10": 0.91, "RPBE": 0.89, "rev-vdW-DF2": 0.81, "HSE06": 1.04}}, "other_structures": {"others_that_r²SCAN+rVV10_relaxed_to_within_0.01_to_0.2_eV_a_cell": 3, "some_with_other_sites_or_bonds (which needn't be the next lowest)": [{"r²SCAN+rVV10_energy_above_this_one_eV_a_cell": 0.2, "added_atoms": "12 H bonded to 1 O; 8 F bonded to 1 Sr and 1 Ti; 2 F bonded to 1 Sr and 2 Ti; 2 F bonded to 1 Sr and 2 Ti, with at least one of those over 0.6 Å above it. Broken bonds of the surface's own: 22."}, {"r²SCAN+rVV10_energy_above_this_one_eV_a_cell": 0.2, "added_atoms": "11 H bonded to 1 O; 7 F bonded to 1 Ti; 5 F bonded to 2 Sr and 2 Ti; 1 H bonded to 2 O. Broken bonds of the surface's own: 19."}]}, "structure": {"about": "Relaxed in r²SCAN+rVV10, in Cartesian Å, and without its 40 deepest atoms.", "cell": [[11.005, 0.0, 0.0], [0.0, 11.005, 0.0], [0.0, 0.0, 27.0]], "added": ["H 8.83 10.94 12.49", "H 8.92 5.61 12.44", "H 7.29 0.08 12.40", "H 7.37 5.52 12.34", "H 8.25 1.95 12.26", "H 1.37 2.73 12.22", "H 4.17 8.24 12.20", "H 8.28 3.67 12.19", "H 11.00 3.62 12.18", "H 10.95 1.95 12.13", "H 5.64 7.52 12.11", "H 5.52 9.17 12.09", "F 10.86 5.17 11.70", "F 2.87 8.18 11.67", "F 2.63 2.66 11.67", "F 10.89 0.37 11.62", "F 5.70 10.66 11.62", "F 5.76 5.90 11.59", "F 7.90 8.19 11.57", "F 6.91 4.20 9.73", "F 1.35 6.87 9.71", "F 1.36 1.40 9.62", "F 6.88 9.59 9.53", "F 6.88 6.90 9.51"], "others": ["O 8.09 0.48 12.78", "O 8.15 5.09 12.72", "O 0.38 2.76 12.52", "O 5.17 8.31 12.47", "O 8.46 2.78 11.73", "Ti 8.46 8.18 9.83", "Ti 10.90 5.30 9.82", "Ti 10.96 10.86 9.82", "Ti 2.82 8.44 9.80", "Ti 5.41 0.18 9.80", "Ti 2.80 2.90 9.80", "Ti 5.30 5.57 9.79", "O 9.63 9.61 9.76", "O 4.16 4.13 9.75", "O 9.63 6.84 9.75", "O 1.37 9.66 9.75", "Ti 8.33 2.56 9.74", "O 6.86 1.38 9.72", "O 4.09 1.37 9.72", "O 1.39 4.11 9.66", "O 4.14 9.62 9.64", "O 4.11 6.87 9.62", "O 9.62 4.09 9.56", "O 9.61 1.35 9.54", "O 5.54 5.46 7.86", "O 2.77 2.75 7.86", "O 0.03 10.97 7.86", "O 8.31 8.24 7.85", "O 2.67 8.25 7.85", "O 5.51 0.04 7.85", "O 0.03 5.56 7.83", "Sr 0.03 8.19 7.82", "O 8.13 2.79 7.82", "Sr 8.24 5.45 7.82", "Sr 2.74 0.02 7.81", "Sr 5.51 2.76 7.81", "Sr 2.69 5.53 7.81", "Sr 8.23 10.95 7.80", "Sr 5.50 8.28 7.80", "Sr 0.02 2.71 7.79", "Ti 8.26 8.20 5.93", "O 9.67 1.44 5.93", "O 4.07 9.70 5.93", "O 4.18 6.95 5.92", "O 9.58 4.19 5.92", "Ti 11.00 10.94 5.92", "Ti 10.99 5.46 5.92", "Ti 5.50 10.97 5.92", "Ti 2.74 8.22 5.91", "Ti 5.49 5.46 5.91", "O 4.06 4.21 5.91", "O 6.83 9.59 5.91", "Ti 2.75 2.72 5.91", "Ti 8.24 2.70 5.90", "O 6.92 6.85 5.90", "O 1.33 4.09 5.90", "O 1.42 1.35 5.90", "O 9.58 9.70 5.90", "O 4.18 1.45 5.89", "O 9.68 6.94 5.87", "O 1.32 9.60 5.87", "O 1.43 6.84 5.86", "O 6.92 1.34 5.86", "O 6.82 4.10 5.85"]}, "run_times": ["r²SCAN+rVV10 relaxation of the starting surface in our DFT code, with other functionals' single points (104 atoms): 1,175 s on 16 vCPUs (Intel Xeon).", "r²SCAN+rVV10 relaxations of a gas in our DFT code, with other functionals' single points, 4 runs (2 to 5 atoms): 167 to 1,851 s each on 8 vCPUs (AMD EPYC, Intel Xeon).", "relaxations with the treatment undone, on the learned potential PET-MAD-S (1.6): 51 s on 16 vCPUs (AMD EPYC 9755).", "HSE06 single points in our DFT code, from r²SCAN+rVV10's states, 2 runs (104 to 128 atoms): 51 to 146 s each on one H100.", "basin hopping on the learned potentials PET-MAD-XS and PET-MAD-S (1.6), 3 runs (128 atoms): 3,005 to 4,220 s each on 16 vCPUs (AMD EPYC, Intel Xeon).", "random changes to structures, with no calculation, 2 runs: 8 to 9 s each on 4 vCPUs (AMD EPYC).", "relaxations with a learned potential, and not DFT, 5 runs (128 atoms): 3 to 27 s each on one shared H100.", "r²SCAN+rVV10 relaxations of a coverage's candidates in our DFT code, with other functionals' single points, 2 runs (128 atoms): 2,232 to 4,466 s each on 16 vCPUs (AMD EPYC 9755).", "r²SCAN+rVV10 relaxations of the surfaces that products leave behind, in our DFT code, with other functionals' single points (123 atoms): 6,220 s on 16 vCPUs (AMD EPYC 9755)."]}